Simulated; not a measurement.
{"formula": "LaRuSi3", "space_group": "I4mm", "property": "orbital make-up of the electronic states", "method": {"name": "r²SCAN, with Löwdin's projections of the states", "program": "our DFT code", "known_error": "In our tests on 61 crystals, our DFT code and VASP agreed within 0.05 eV on a centre and 1 point on a share nine times in ten, but another choice of orbitals often changes a share by 10 to 60% of itself, and typically moves a centre by 0.1 eV, or by 0.3 for an early metal's d and 0.7 for a metal's p."}, "notes": ["Our DFT code projects the states on free atoms' orbitals, made orthogonal by Löwdin's method, and our own script averages over energy, so counts and shares are approximate.", "A shell's centre is the mean energy of the middle 80% of its filled states, over all its element's atoms, and its marks are the means around their 10% and 90% points. Its count includes its share of the bonds, so a formally empty shell has one too.", "Energies are from the Fermi level, and states are counted down to −12 eV, or −17 for La 5d and Si 3p. A shell may have gaps between its marks, so its centre is a mean and needn't be a level. Weight in a distant band can pull a mark far out, and the centre too.", "Densities of states are of both spins, and are converged to about 5%, except beside narrow peaks and in dips. Those at the Fermi level are averaged over about 0.1 eV, so beside a steep edge they take in its tail.", "The rest of the states lies in shells that aren't named, such as most elements' outer s, or in no orbital, as between the atoms. Most metals' empty p shells aren't projected on, so their neighbours' counts and shares take in part of that weight.", "The d shell of La is wide enough to take in part of the neighbours' states, so its weight in the filled states and at the Fermi level can be too high.", "The f shell of La is empty in the free atom, so its count is mixed in from other states, and its weight in the filled states and at the Fermi level depends much on the projection."], "values": {"filled_shells": {"La 5d": {"electrons_per_atom": 2.3, "centre_eV": -2.99, "lower_mark_eV": -8.3, "upper_mark_eV": -0.6}, "La 4f": {"electrons_per_atom": 0.2, "centre_eV": -1.85, "lower_mark_eV": -5.7, "upper_mark_eV": -0.2}, "Ru 4d": {"electrons_per_atom": 7.6, "centre_eV": -2.63, "lower_mark_eV": -5.1, "upper_mark_eV": -0.9}, "Si 3p": {"electrons_per_atom": 2.6, "centre_eV": -3.56, "lower_mark_eV": -8.8, "upper_mark_eV": -0.9}}, "states_at_the_fermi_level_per_eV_per_atom": 0.37, "mean_states_per_eV_per_atom_in_ranges_from_the_fermi_level": {"−1.5 to 0 eV": 0.58, "−0.3 to 0 eV": 0.39, "0 to 0.3 eV": 0.31, "0 to 1.5 eV": 0.32}, "shares_at_the_fermi_level_percent": {"Si 3p": 34, "Ru 4d": 29, "La 5d": 15, "La 4f": 5, "the rest": 17}, "states_at_the_fermi_level_per_eV_per_atom_of_its_element": {"La 5d": 0.27, "La 4f": 0.096, "Ru 4d": 0.54, "Si 3p": 0.21}}, "structure": {"cell": {"a": 4.261, "c": 9.977}, "sites": [["La", "2a", 0, 0, 0], ["Ru", "2a", 0, 0, 0.3432], ["Si", "2a", 0, 0, 0.5804], ["Si", "4b", 0, 0.5, 0.2383]], "relaxed_in": "r²SCAN", "starting_structure": "a calculated one from the Materials Project"}, "ground_state": {"method": "r²SCAN", "program": "our DFT code", "energy_above_hull_meV_per_atom": 4, "magnetic_order": "none"}, "notes_on_the_results": {"notes": ["Within 1.5 eV of the Fermi level the density of states, per eV and atom and averaged over about 0.1 eV, is highest (0.93) at −1.45 eV. It stays above half of that from −2.63 to −0.63 eV. Within 1.5 eV of the Fermi level it is lowest (0.29) at +0.25 eV."]}, "run_times": {"this_property": ["Our DFT code, r²SCAN single point with density of states (5 atoms, 9×9×9 k-mesh, 17×17×17 k-mesh for the density of states): 21 s on 4 vCPUs (AMD EPYC)."]}}